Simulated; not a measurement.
{"formula": "Cs2HfTe3O12", "space_group": "R-3m", "property": "electric field gradients and quadrupole couplings", "method": {"name": "r²SCAN", "program": "dft", "known_error": "In our tests on 74 crystals, 83 quadrupole couplings of various elements lay typically 10% from the measured ones, and within 25% four times in five, though small ones can be far off."}, "notes": ["The gradients are for atoms at rest. Vzz is the tensor's principal value of largest size. A coupling is the size of eQVzz/h, for the isotope's tabulated quadrupole moment Q (Stone, IAEA, INDC(NDS)-0833, 2021). A site's number counts its element's sites in the structure's order.", "Spin–orbit coupling is left out, which can move the gradients at and beside Hf and Te. In our tests it moved some heavy elements' by next to nothing, and Bi's in Bi₂Se₃ by over half.", "The remaining notes are on the crystal's structure and ground state.", "The gap in r²SCAN is typically 20 to 30% too narrow, by our tests."], "values": {"sites": {"Cs": {"Vzz_1e21_V_per_m2": -1.28, "asymmetry": 0.0, "isotope": "133Cs", "quadrupole_coupling_size_MHz": 0.106, "highest_NQR_line_MHz": 0.023}, "Hf": {"Vzz_1e21_V_per_m2": -13.7, "asymmetry": 0.0, "isotope": "177Hf", "quadrupole_coupling_size_MHz": 1115, "highest_NQR_line_MHz": 239}, "Te": {"Vzz_1e21_V_per_m2": -18.1, "asymmetry": 0.3}, "O1": {"Vzz_1e21_V_per_m2": 14.5, "asymmetry": 0.54, "Vzz_axis": "at right angles to c", "isotope": "17O", "quadrupole_coupling_size_MHz": 8.96, "highest_NQR_line_MHz": 2.56}, "O2": {"Vzz_1e21_V_per_m2": 13.1, "asymmetry": 0.04, "Vzz_axis": "towards a neighbouring Te", "isotope": "17O", "quadrupole_coupling_size_MHz": 8.13, "highest_NQR_line_MHz": 2.44}}}, "structure": {"cell": {"a": 7.255, "c": 18.166}, "sites": [["Cs", "6c", 0, 0, 0.3737], ["Hf", "3a", 0, 0, 0], ["Te", "9d", 0.5, 0, 0.5], ["O", "18h", 0.1304, 0.8696, 0.1882], ["O", "18h", 0.1331, 0.8669, 0.9337]], "relaxed_in": "r²SCAN", "starting_structure": "a calculated one from the Alexandria database"}, "ground_state": {"method": "r²SCAN", "program": "dft", "energy_above_hull_meV_per_atom": 0, "magnetic_order": "none"}, "notes_on_the_results": {"notes": ["By Löwdin's projections, O1's p orbital along the axis of Vzz holds 1.45 electrons, and the two across it 1.81 each on average; O2's p orbital along the axis of Vzz holds 1.46 electrons, and the two across it 1.79 each on average. These counts move charge from anions to cations, so they compare only between sites with like neighbours, and to about 0.03 electron. In our tests such counts followed large changes of a gradient, but not always those of about 10%."]}, "run_times": {"this_property": ["r²SCAN single point with electric field gradients (18 atoms, 5×5×5 k-mesh): 8 s on 4 vCPUs (AMD EPYC).", "r²SCAN single point (18 atoms, 5×5×5 k-mesh): 11 s on 4 vCPUs (AMD EPYC).", "Together these used 76 vCPU-seconds."]}}